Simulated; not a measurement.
{"formula": "VB2", "space_group": "P6/mmm", "property": "relaxed structure and ground state", "method": {"name": "r²SCAN+rVV10", "program": "dft", "in_general": "The crystal is relaxed with density functional theory in a plane-wave PAW code, using r²SCAN+rVV10, with spin. That is r²SCAN, a meta-GGA functional, with the nonlocal rVV10 term for dispersion forces. DFT starts from a learned potential's guess (PET-MAD or PET-OMat) where that lies near the starting structure, and from the starting structure too where the guess goes far. A few collinear magnetic orders are tried wherever a moment survives, and the relaxation keeps the starting symmetry unless such an order lowers it. All this is at 0 K, for perfectly ordered crystals, without zero-point energy, spin–orbit coupling or a Hubbard U."}, "structure": {"cell": {"a": 2.983, "c": 3.006}, "sites": [["V", "1a", 0, 0, 0], ["B", "2d", "1/3", "2/3", 0.5]], "relaxed_in": "r²SCAN+rVV10", "starting_structure": "a measured one from the Crystallography Open Database", "before_relaxation": {"space_group": "P6/mmm", "cell": {"a": 2.998, "c": 3.056}, "sites": [["V", "1a", 0, 0, 0], ["B", "2d", "1/3", "2/3", 0.5]]}}, "values": {"volume_Å3_per_atom": 7.72, "density_g_per_cm3": 5.2, "formation_energy_eV_per_atom": -0.788, "cohesive_energy_eV_per_atom": 6.63, "band_gap_eV": 0.0, "magnetic_order": "none"}, "measured": ["Measured at 295 K: a = 2.998 Å and c = 3.056 Å (Terlan et al., Acta Crystallographica B, 2015; COD 2107290). The relaxed volume is 2.6% smaller."], "notes_on_the_results": {"notes": ["Relaxed VB₂: space group P6/mmm, 3 atoms in the primitive cell, 7.72 Å³ per atom, 5.20 g/cm³", "Neighbours: V has 12 B at 2.29 Å and 8 V (6 at 2.98 and 2 at 3.01 Å). B has 3 B at 1.72 Å and 6 V at 2.29 Å.", "Formation energy: −0.788 eV per atom, from bcc V (space group Im-3m) and α-rhombohedral B (space group R-3m).", "Cohesive energy: 6.63 eV per atom, from free atoms. The elements' own are V 4.93, B 6.30. The calculated values leave out spin–orbit coupling.", "Magnetism: no moments. No lower state came from starting with parallel or opposed spins.", "Band gap (r²SCAN+rVV10): none, so it is a metal. The density of states at the Fermi level, averaged over about 0.1 eV, is 0.39 per eV per atom."]}, "run_times": {"this_calculation": ["r²SCAN+rVV10 single point, 8 runs: from 1 s (3 atoms, 12×12×12 k-mesh, light settings) to 11 s (6 atoms, 864 k-points, spin-polarised, light settings) on 4 vCPUs (AMD EPYC), summing to 47 s.", "r²SCAN+rVV10 relaxation (3 atoms, 1,764 k-points, 5 steps): 6 s on 4 vCPUs (AMD EPYC).", "r²SCAN+rVV10 relaxation (3 atoms, 22×22×22 k-mesh, 5 steps): 5 s on 16 vCPUs (AMD EPYC).", "r²SCAN+rVV10 single point with band energies (3 atoms, 13×13×13 k-mesh, bands at 632 k-points): 3 s on 4 vCPUs (AMD EPYC).", "Together these used 5.1 vCPU-minutes."]}}